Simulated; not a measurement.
{"material": "amorphous Sb₃₄As₂₀Se₄₆", "family": "selector and phase-change alloys", "design": {"base": "Se", "second": "Sb", "second_percent": 34, "third": "As", "third_percent": 20, "fourth": null, "fourth_percent": 0}, "nominal_atomic_percent": {"As": 20.0, "Sb": 34.0, "Se": 46.0}, "method": "One cell of this glass, which learned potentials quenched from the melt and DFT then relaxed. One cell's values scatter about the glass's. The melts were cooled under a load, which was chosen to bring six trial glasses near their measured densities. So fast a quench leaves more disorder than a real glass has, and the composition may really crystallise or unmix. VASP then calculated the cells in r²SCAN+rVV10 at one k-point, without spin. A learned potential proposes how the ions follow a strain or a field, and directions in which it slides are pinned. That can leave one cell's modulus a fifth too high. The moduli are Voigt's averages, an upper bound. Neighbours are counted within 0.4 Å of the sum of their covalent radii but not across four-membered rings, and their means are over the atoms. The mean bond length averages each kind of bond's median. The formation energy is from the elements' crystals and molecules, with no correction. The electrons' responses are plain r²SCAN's. The spectrum is of independent electrons on a finer mesh, with the empty bands raised by HSE06's shift. Tauc's line is fitted where α is 100,000 to 400,000 per cm. The index is at 1550 nm, from that spectrum alone. The index leaves out the defects' absorption, below the Tauc gap or under 0.25 eV in r²SCAN. A nearly gapless cell's index can be a fifth from the others'.", "check_against_measurements": {"summary": "Against measurements on chalcogenide films and glasses, this method's mean error, and its root-mean-square error in a change, were: density 3% low and 4% (32 cases, and 1 with no value); Young's modulus 14% low and 20% (32 cases); index 7% high and 11% (18 cases); dielectric constant κ 4% high and 24% (8 cases, and 2 with no value); Tauc gap 22% low and 29% (27 cases). Over amorphous materials of all sorts, they were 1% high and 2% for 50 bond lengths, and 1% high and 13% for 53 coordination numbers. Between like materials the Tauc gap did no better than predicting no change. There were too few cases to judge dielectric constant κ. No formation energy or thermal conductivity was compared.", "properties": {"density": {"bar": "met", "least_change_taken_as_resolved": "10%"}, "Young's modulus": {"bar": "missed, with an error in a change of 20%, against a bar of 13% and 44% for predicting no change", "least_change_taken_as_resolved": "22%"}, "refractive index": {"bar": "missed, with an error in a change of 11%, against a bar of 3.5% and 22% for predicting no change", "least_change_taken_as_resolved": "13%"}, "mean bond length": {"bar": "missed, with an error in a change of 2.7% among films, against a bar of 2% and 22% for predicting no change", "least_change_taken_as_resolved": "4%"}, "mean coordination number": {"bar": "missed, with an error in a change of 13% (15% among films), against a bar of 10% and 69% for predicting no change", "least_change_taken_as_resolved": "17%"}}, "failed": {"Tauc gap, between like materials": "an error in a change of 29%, against a bar of 9% and 24% for predicting no change"}}, "atoms_in_the_cell": {"As": 20, "Sb": 34, "Se": 46}, "density_g_per_cm3": 5.163, "youngs_modulus_gpa": 20.894, "mean_coordination": 2.7, "mean_bond_length_angstrom": 2.626, "formation_energy_ev_per_atom": -0.101, "bulk_modulus_gpa": 16.619, "shear_modulus_gpa": 8.096, "failures": [], "structure_from_the_learned_potential": {"cubic_cell_side_angstrom": 14.171, "positions_angstrom": {"As": [[11.288, 12.933, 11.68], [1.049, 13.197, 5.627], [11.538, 1.621, 13.984], [8.884, 1.937, 9.691], [0.967, 5.981, 11.737], [8.18, 11.641, 6.437], [9.52, 4.321, 9.697], [9.754, 7.29, 8.329], [1.718, 12.195, 7.809], [8.623, 5.192, 7.586], [12.165, 12.104, 13.781], [2.154, 7.782, 10.409], [6.512, 1.95, 9.011], [10.51, 12.627, 1.273], [4.094, 12.651, 7.14], [2.1, 6.927, 2.536], [10.21, 3.333, 12.852], [0.14, 9.142, 9.691], [1.581, 9.037, 1.24], [8.8, 3.879, 0.629]], "Sb": [[13.789, 6.085, 2.059], [13.673, 3.956, 9.072], [12.216, 2.794, 2.132], [11.373, 5.747, 5.224], [3.072, 2.338, 7.76], [0.486, 12.463, 0.574], [7.607, 3.236, 4.592], [6.003, 11.723, 8.685], [6.991, 7.202, 0.965], [7.46, 9.835, 3.773], [3.386, 4.66, 1.51], [13.63, 13.14, 10.352], [8.349, 11.08, 13.217], [13.757, 2.352, 12.562], [5.798, 3.393, 13.162], [8.72, 1.252, 1.358], [7.862, 5.4, 11.53], [1.886, 11.144, 4.078], [11.555, 9.491, 5.813], [11.223, 10.31, 11.114], [5.073, 5.985, 4.392], [13.755, 2.409, 5.194], [9.7, 12.598, 8.54], [10.698, 9.996, 0.548], [4.686, 10.553, 0.575], [6.057, 5.661, 8.27], [3.185, 0.703, 5.391], [11.664, 5.579, 13.301], [5.525, 13.368, 3.849], [5.555, 14.065, 10.454], [9.59, 1.79, 7.031], [3.605, 8.827, 7.231], [12.12, 13.134, 3.391], [5.279, 14.149, 0.183]], "Se": [[12.059, 7.93, 3.782], [0.843, 0.055, 12.366], [12.019, 6.933, 7.5], [14.04, 0.327, 2.073], [10.543, 4.879, 1.948], [11.683, 10.909, 8.603], [10.424, 1.538, 3.558], [9.164, 8.631, 6.427], [7.33, 13.849, 5.91], [2.615, 6.662, 8.325], [0.669, 10.918, 11.206], [13.893, 5.006, 5.044], [5.368, 3.63, 5.809], [2.014, 2.667, 4.151], [0.504, 1.792, 7.698], [11.589, 3.392, 7.024], [12.842, 6.122, 10.911], [6.536, 9.144, 13.289], [3.138, 0.375, 9.487], [4.297, 5.652, 13.455], [0.916, 9.909, 7.424], [9.886, 11.287, 4.545], [13.6, 10.982, 2.707], [7.336, 0.75, 12.97], [0.937, 4.111, 0.821], [5.449, 3.536, 10.501], [2.364, 7.203, 4.828], [3.047, 12.568, 2.246], [4.641, 11.193, 5.239], [6.671, 7.283, 10.233], [8.956, 8.39, 2.204], [7.146, 11.886, 2.187], [5.269, 8.309, 2.634], [2.985, 8.968, 13.52], [7.649, 5.641, 3.64], [4.524, 9.78, 9.579], [11.285, 14.024, 7.121], [8.672, 10.217, 10.756], [5.992, 7.558, 6.373], [4.325, 12.303, 12.808], [1.711, 3.966, 10.598], [12.361, 2.104, 10.397], [3.684, 1.921, 13.692], [13.884, 7.989, 0.167], [6.426, 1.93, 2.623], [9.638, 7.07, 12.711]]}}, "structure_relaxed_by_dft": {"cubic_cell_side_angstrom": 14.393, "positions_angstrom": {"As": [[11.427, 13.144, 11.874], [1.218, 13.632, 5.83], [11.846, 1.71, 14.091], [8.896, 2.05, 10.026], [0.895, 6.101, 11.837], [8.386, 11.813, 6.411], [9.516, 4.446, 9.946], [9.734, 7.429, 8.561], [2.326, 12.924, 7.994], [8.665, 5.3, 7.798], [12.49, 12.45, 13.979], [1.954, 8.062, 10.559], [6.506, 1.986, 9.312], [10.779, 12.895, 1.238], [4.612, 13.273, 7.145], [2.429, 6.838, 2.46], [10.511, 3.446, 13.01], [14.33, 9.303, 9.647], [1.585, 9.425, 1.102], [9.123, 4.052, 0.597]], "Sb": [[14.22, 6.299, 2.019], [13.758, 4.094, 9.139], [12.645, 2.749, 2.063], [11.416, 5.986, 5.332], [2.881, 2.533, 7.317], [0.887, 12.091, 0.77], [7.729, 3.319, 4.668], [6.083, 11.981, 8.98], [7.23, 6.994, 1.334], [7.677, 9.769, 3.869], [3.131, 4.23, 1.765], [13.727, 13.278, 10.442], [8.439, 11.131, 13.508], [14.093, 2.227, 12.612], [5.903, 3.24, 13.414], [8.886, 1.448, 1.34], [7.862, 5.614, 11.776], [2.039, 11.438, 4.441], [11.658, 9.554, 6.063], [11.376, 10.526, 11.354], [5.096, 6.071, 4.569], [13.592, 2.598, 5.331], [9.731, 12.781, 8.629], [11.006, 10.336, 0.463], [4.877, 10.367, 0.545], [6.096, 5.77, 8.415], [3.128, 0.909, 4.996], [11.819, 5.775, 13.462], [5.907, 13.424, 3.821], [5.512, 14.296, 10.769], [9.583, 1.851, 7.344], [3.425, 9.217, 7.574], [12.435, 13.387, 3.351], [5.686, 14.062, 0.04]], "Se": [[12.327, 8.101, 4.002], [0.782, 14.274, 12.377], [12.002, 7.083, 7.702], [14.207, 0.385, 2.146], [10.892, 4.941, 1.94], [11.684, 11.05, 8.778], [10.564, 1.559, 3.336], [9.204, 8.772, 6.62], [7.764, 14.035, 5.628], [2.72, 6.929, 8.612], [0.445, 11.028, 11.302], [13.897, 5.163, 5.275], [5.551, 3.664, 6.014], [1.729, 3.001, 4.303], [0.323, 1.944, 7.674], [11.514, 3.531, 7.139], [12.992, 6.261, 11.057], [6.789, 9.065, 13.643], [2.963, 0.594, 9.175], [4.527, 5.337, 14.124], [0.825, 9.969, 7.535], [10.04, 11.315, 4.632], [13.971, 11.196, 2.919], [7.456, 0.253, 12.594], [0.789, 4.263, 0.589], [5.412, 3.567, 10.776], [2.52, 6.969, 4.837], [3.026, 12.633, 2.364], [4.818, 11.511, 5.396], [6.74, 7.454, 10.351], [9.198, 8.445, 2.271], [7.328, 11.857, 2.272], [5.444, 8.298, 2.777], [3.108, 8.913, 13.717], [7.931, 5.747, 3.797], [4.217, 10.36, 9.867], [11.353, 14.356, 7.393], [8.797, 10.431, 11.031], [5.967, 7.606, 6.513], [4.461, 12.246, 13.086], [1.632, 4.182, 10.534], [12.543, 2.22, 10.532], [3.969, 1.557, 13.877], [14.141, 8.22, 0.183], [6.643, 2.023, 2.661], [9.797, 7.226, 12.764]]}}, "run_times": ["melt and quench on a learned NEP in LAMMPS, and an anneal on PET-MAD-S 1.6, 6 runs (100 atoms): 1,085 to 1,165 s each on 4 vCPUs (AMD EPYC).", "r²SCAN+rVV10 relaxation in VASP, 6 runs (100 atoms): 629 to 1,639 s each on 16 vCPUs (AMD EPYC, Intel Xeon).", "r²SCAN response to a field in VASP, 4 runs (100 atoms): 1,336 to 2,463 s each on 16 vCPUs (AMD EPYC).", "r²SCAN+rVV10 force constants in VASP, 4 runs (100 atoms): 361 to 619 s each on 16 vCPUs (AMD EPYC).", "r²SCAN+rVV10 elastic constants in VASP, 6 runs (100 atoms): 469 to 1,811 s each on 16 vCPUs (AMD EPYC, Intel Xeon).", "HSE06 levels in VASP, 4 runs (100 atoms): 139 to 231 s each on 16 vCPUs (AMD EPYC).", "r²SCAN optical spectrum in VASP, 4 runs (100 atoms): 389 to 583 s each on 16 vCPUs (AMD EPYC)."]}